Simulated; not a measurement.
{"formula": "Pd9In2Sb", "space_group": "P4/mmm", "property": "Bader charges", "method": {"name": "r²SCAN, with Bader's analysis of the density", "program": "our DFT code", "known_error": "In our tests on over 100 crystals, our DFT code's and VASP's mean charges of an element differed by 0.01 e in the median, and by about 0.3 e at most, in perchlorates, where our DFT code's match a calculation with all the electrons."}, "notes": ["Sites are numbered by element in the order of the structure's list, and are given only where an element's atoms differ by 0.05 e or more.", "A Bader charge is not an oxidation state: in a salt it's usually smaller, and in an alloy it also counts how the atoms share the space.", "Our own script averages the atoms' charges, and gives any maximum of the density on a bond between two like atoms of a non-metal or metalloid to those atoms.", "Electrons between the atoms, as in an electride, count as an atom's unless the density has a maximum there.", "The values leave out spin–orbit coupling."], "values": {"mean_charges_e": {"Pd": -0.26, "In": 0.84, "Sb": 0.7}, "charges_of_unlike_sites_e": {"Pd1": -0.22, "Pd2": -0.29, "Pd3": -0.29, "Pd4": -0.25}, "mean_basin_volumes_Å3": {"Pd": 16.3, "In": 14.7, "Sb": 16.8}}, "structure": {"cell": {"a": 3.994, "c": 12.069}, "sites": [["Pd", "1a", 0, 0, 0], ["Pd", "2e", 0, 0.5, 0.5], ["Pd", "2g", 0, 0, 0.3312], ["Pd", "4i", 0, 0.5, 0.1653], ["In", "2h", 0.5, 0.5, 0.3357], ["Sb", "1c", 0.5, 0.5, 0]], "relaxed_in": "r²SCAN", "starting_structure": "a calculated one from the Alexandria database"}, "ground_state": {"method": "r²SCAN", "program": "our DFT code", "energy_above_hull_meV_per_atom": 15, "magnetic_order": "none"}, "run_times": {"this_property": ["Our DFT code, r²SCAN single point with Bader charges (12 atoms, 486 k-points): 41 s on 4 vCPUs (AMD EPYC)."]}}